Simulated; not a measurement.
{"formula": "BaGa2Si2O8", "space_group": "P2_1/c", "property": "refractive index and optical absorption", "method": {"name": "r²SCAN by independent particles, moved to HSE06's gap, without excitons, local fields, phonons or spin–orbit coupling", "program": "dft", "known_error": "In our tests on 54 crystals with direct gaps over 1.2 eV, it missed the refractive index measured below the gap by 3% on average, while Abbe numbers were about a quarter too high, and absorption near the edge was often only half the measured."}, "notes": ["The onsets share the error of HSE06's gap. In our tests on 19 crystals other than halides to which it gave over 6 eV, HSE06 missed the measured gap, mostly an edge of absorption, by 0.65 eV on average, and was usually too narrow.", "The remaining notes are on the crystal's structure and ground state.", "The gap in r²SCAN is typically 20 to 30% too narrow, by our tests."], "values": {"refractive_index_at_long_wavelengths": 1.61, "electronic_permittivity": 2.59, "refractive_index_at_589_nm": 1.62, "refractive_index_at_589_nm_by_polarisation": {"at 16° from c": 1.62, "at 16° from a": 1.63, "along b": 1.63}, "birefringence_at_long_wavelengths": 0.01, "birefringence_at_589_nm": 0.01, "abbe_number": 65, "onset_of_direct_absorption_at_1_per_μm_eV": 6.81, "onset_above_band_gap_eV": 0.74, "onset_of_direct_absorption_at_10_per_μm_eV": 7.34, "direct_absorption_at_589_nm_per_μm": 0, "efficiency_of_an_ideal_solar_cell_0.5_μm_thick_by_direct_absorption_percent": 0.0}, "structure": {"cell": {"a": 8.637, "b": 9.747, "c": 9.165, "beta": 90.41}, "sites": [["Ba", "4e", 0.248, 0.0875, 0.1054], ["Ga", "4e", 0.0756, 0.6894, 0.0619], ["Ga", "4e", 0.4302, 0.0784, 0.7225], ["Si", "4e", 0.0613, 0.0856, 0.7358], ["Si", "4e", 0.4432, 0.6988, 0.0691], ["O", "4e", 0.0003, 0.0673, 0.3039], ["O", "4e", 0.0509, 0.6346, 0.631], ["O", "4e", 0.0552, 0.1875, 0.5965], ["O", "4e", 0.2366, 0.0885, 0.8032], ["O", "4e", 0.2735, 0.6543, 0.0123], ["O", "4e", 0.4324, 0.1888, 0.5634], ["O", "4e", 0.4471, 0.6421, 0.6262], ["O", "4e", 0.4975, 0.0961, 0.3003]], "relaxed_in": "r²SCAN", "starting_structure": "a guess, made by putting other elements into another crystal's structure, and relaxing or resizing it with learned potentials"}, "ground_state": {"method": "r²SCAN", "program": "dft", "energy_above_hull_meV_per_atom": 0, "magnetic_order": "none"}, "notes_on_the_results": {"notes": ["Every transition is moved up by 1.19 eV, which makes the least direct gap 6.08 eV, as in HSE06. That is also its band gap, to within 0.02 eV.", "The transition across r²SCAN's least direct gap, at Γ, is forbidden or nearly so: its Kane energy 2|p|²/m is under 0.01 eV. The first transition at that point whose mean Kane energy is 1 eV or more lies 0.86 eV higher.", "Direct absorption that is under 1 per μm, but can still matter in a thick piece, begins at the least direct gap of 6.08 eV.", "Some polarisation reaches 1 per μm at 6.75 eV, and at 6.88 eV all of them do, a spread of 0.13 eV. The first polarisation lies nearly perpendicular to the ab plane and the last at 17° from a, 67° apart.", "Up to 13 eV, the mean ε₂, smoothed by 0.1 eV, has a peak of 2.2 at 9.2 eV."]}, "run_times": {"this_property": ["HSE06 single point with band energies (52 atoms, 8 k-points, bands at 4 k-points): 33 s on 32 vCPUs (AMD EPYC).", "r²SCAN single point with independent-particle optics (52 atoms, 24 k-points, 365 bands, k·p interpolation between the k-points): 79 s on 16 vCPUs (AMD EPYC).", "r²SCAN single point with independent-particle optics (52 atoms, 24 k-points, 1 k-point for the optics, 120 empty bands): 27 s on 16 vCPUs (AMD EPYC).", "Together these used 46 vCPU-minutes."]}}